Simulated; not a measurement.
{"formula": "Zr3N4", "space_group": "I-43d", "property": "the gap and the moments in HISS, a hybrid with two range separations", "method": {"name": "a middle-range hybrid, starting from the crystal as relaxed in r²SCAN", "program": "dft", "run_in": "HISS", "in_general": "HISS has exact exchange only at middle range (Lucero et al., 2012). Spin–orbit coupling and zero-point motion are left out. Allowing for those, in our tests it usually beat HSE06 in main-group semiconductors above 1.5 eV (tetrahedral ones mostly within 0.3), copper and silver halides, and wide-gap ionic crystals, though there it stays too narrow. Narrower gaps were too wide, and transition-metal oxides' by up to 3 eV. The DFT code gives the levels and the moments, and our own scripts find the band edges among them.", "caveats": ["The authors of HISS fitted its three parameters partly to the band gaps of a small set of solids, and this crystal may have been among them."]}, "notes": ["The DFT code calculated the crystal as relaxed in r²SCAN, with no atom moved, in HISS, which has exact exchange only at middle range, on PBE: at most 36%, where two electrons are 0.8 Å apart, and none where they meet or are far apart."], "structure": {"cell": {"a": 6.776}, "sites": [["Zr", "12a", 0.375, 0, 0.25], ["N", "16c", 0.0647, 0.0647, 0.0647]], "relaxed_in": "r²SCAN", "starting_structure": "a measured one from the Crystallography Open Database"}, "values": {"band_gap_by_HISS_in_eV": 2.06, "excess_of_the_least_direct_gap_over_the_band_gap_by_HISS_in_eV": 0}, "notes_on_the_results": {"notes": ["Band gap (HISS): 2.06 eV, direct, at Γ. r²SCAN's own gap is 1.01 eV, and direct."]}, "run_times": {"this_calculation": ["HISS single point with band energies (14 atoms, 5×5×5 k-mesh, bands at 1 k-point): 37 s on 16 vCPUs (AMD EPYC)."]}}